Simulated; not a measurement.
{"case": "Y in place of Ti at the interface of TiSi(001) on Si(111)", "method": "The results below are calculated by density functional theory, and not measured. Each follows the name of its functional. The learned potential PET-MAD relaxed 132 starting structures. From its lowest and displacements of the best, r²SCAN in our DFT code (PAW, 500 eV, Gaussian smearing of 0.1 eV) relaxed 10 to 0.02 eV/Å on a shifted 3×3 k-mesh, and gave the listed sites' values on 6×6. The slab has a dipole correction. Its two ends are held, at the distance that PET-MAD's relaxation or else the clean cell gave, unless r²SCAN's stress across it was over 0.3 GPa and so reset that. HSE06, also in our DFT code, ran on the whole cell at r²SCAN's structures. Its value is its difference from r²SCAN on 4×4, added to r²SCAN's. Taking that on 3×3 instead moves the energies and shifts that are given by up to 0.01 eV. For 2 of HSE06's sites our DFT code warned that a state with a gap or unpaired electrons might lie lower, which wasn't pursued. Band edges are the bulk crystal's in the same functional, placed in the cell by the potential at its atoms. For the lower density, only each region's lowest site, and any undistorted rival of a distorted one, were relaxed again by r²SCAN in a wider cell, with spin where they had it and values on 3×3. The meshes leave a change of under about 0.03 eV between the densities unresolved. A site has spin only where a moment is given. Nothing has spin–orbit coupling.", "check_against_measurements": "This method failed its check against measurements: r²SCAN missed 14 segregation and partition energies at silicides and germanides by 0.46 eV (root mean square), against 0.28 eV for guessing zero, though nearly all of those rest on one study each and about half weren't at equilibrium. Its shifts at the lowest site missed 22 measured changes in the effective barrier, mostly at unknown densities of dopant, by 0.26 eV, against 0.29 eV for guessing no change, and had the right sign for only 11 of the 15 that were 0.1 eV or more. No measurement tested the segregation energy from the semiconductor's interior, which site is lowest, the barriers themselves, or any value in HSE06 or at the lower density.", "numerical_checks": "In 24 cases at contacts, r²SCAN single points in VASP came within 0.08 eV of our DFT code's for one segregation energy each and any shift, and a finer k-mesh moved those by up to 0.04 eV. A longer search found no lower site for that energy but for a form of Se in Si that only a dense sheet can take. A slab thinner by a fifth moved four dopants' energies at one contact by up to 0.07 eV from the semiconductor's interior and 0.13 eV from the metal's.", "limits": "This is one ordered interface at 0 K, with one dopant atom in each cell. It has no steps, dislocations, vacancies, clusters or second phases, which can dominate a real sample, and nothing tests whether so much of the dopant would dissolve.", "interface": "Calculated figures here are r²SCAN's, unless another method is named. TiSi (FeB type, space group Pnma, with a = 6.51, b = 3.63 and c = 4.99 Å before straining) is laid with its (001) face on Si(111), and its [0 1 0] direction along the semiconductor's [1 0 −1]. The semiconductor has r²SCAN's own lattice, and the contact is strained to fit it, by +6.0% along that direction and +2.5% across it. That leaves it under a mean tension of 7.7 GPa, which a relaxed film lacks. That stress lowers a dopant's energy inside the contact by about 0.24 eV for each 5 Å³ that it adds, and does the opposite for one that shrinks the crystal. This orientation was picked because it fits a small cell, and needn't be the one in which a real film grows. The Si ends in a plane of 4 Si. The next plane has 2 Ti and 2 Si, and the one over it 2 Ti and 2 Si. The bonds from the semiconductor to the contact, up to 1.2 times the sum of the covalent radii, are 10 Si–Ti of 2.65 to 2.97 Å and 2 Si–Si of 2.34 Å. The slab has 29 Å of the semiconductor under 16 Å of the contact. The contact's far face is held on the strained crystal's sites, and is bare. Hydrogen closes every bond of the semiconductor's far face. The learned potential PET-MAD searched over where each crystal ends and how the two lie, with single atoms of Ti and Si added or removed, and r²SCAN relaxed 4 of its lowest structures. The lowest of those was taken. Short anneals with that potential then found no lower arrangement of the same atoms. The search may have missed a lower structure, and kept only abrupt ones, so any mixing or further reaction of the two crystals is left out. The structure wasn't compared with a measured one.", "definitions": "The segregation energy is that of the cell with Y on the lowest site found at the interface, less that with it on the lowest found in one side's interior, both in place of Ti. It is negative where the dopant prefers the interface, which reaches from about 3.0 Å under the boundary to 3.8 Å over it. The boundary is the height at which Si, below, meets TiSi. The energies in sites count from that lowest site at the interface. Every cell is neutral and has one dopant, so in an interior too the dopants form a sheet. Its carriers can pass to the other side, 1 to 2 nm away, so that reference isn't a bulk crystal's at a set Fermi level. The shift is the doped cell's barrier for electrons less the clean cell's, from the electrostatic potential at the deep atoms of each side, so that it includes any band bending in the first 1 to 2 nm. The barrier for holes changes by as much the other way. A barrier lies between the Fermi level and a band edge of bulk Si, and is negative where the Fermi level is in that band. Y was also tried in place of Si or as an interstitial, with DFT only where the potential put that near the lowest. Sites that replace different atoms are compared at the chemical potentials that the crystals Si and TiSi set.", "warnings": ["In r²SCAN the fit leaves TiSi under a mean tension of 7.7 GPa, which can move a misfitting dopant's energy there by tenths of an eV from a relaxed film's."], "dopant_density_in_1e14_per_cm2": 1.95, "segregation_energy_eV": {"from the interior of TiSi": {"r2SCAN": -0.72, "HSE06": -0.75}}, "electron_barrier_shift_eV": {"r2SCAN": 0.07, "HSE06": 0.1}, "lowest_site_at_the_interface": {"relaxed_in": "r2SCAN", "place": "the first atomic layer of TiSi", "sort": "in place of Ti", "height_over_the_boundary_A": 0.7, "neighbours": "9 Si at 2.73 to 2.99 Å and 6 Ti at 3.35 to 3.85 Å", "replaces_atom": 85}, "barriers_eV": {"r2SCAN": {"clean": {"for electrons": 0.24, "for holes": 0.53}, "doped": {"for electrons": 0.31, "for holes": 0.46}}, "HSE06": {"clean": {"for electrons": 0.35, "for holes": 0.8}, "doped": {"for electrons": 0.45, "for holes": 0.7}}}, "at_a_lower_density_in_r2SCAN": {"dopant_density_in_1e14_per_cm2": 0.49, "segregation_energy_eV": {"from the interior of TiSi": -0.72}, "electron_barrier_shift_eV": 0.02, "neighbours_at_the_interface": "9 Si at 2.71 to 3.02 Å and 6 Ti at 3.31 to 3.86 Å"}, "over_all_sorts_of_site_in_r2SCAN": {"lowest_sort": {"at the interface": "in place of Ti", "inside Si": "as an interstitial", "inside TiSi": "in place of Ti"}, "segregation_energy_eV": {"from the interior of Si": -4.4, "from the interior of TiSi": -0.72}, "electron_barrier_shift_eV": 0.07}, "sites": [{"relaxed_in": "r2SCAN", "place": "the interior of Si", "sort": "as an interstitial", "height_over_the_boundary_A": -12.7, "neighbours": "10 Si at 2.55 to 2.88 Å", "counts_as_the_interface": false, "energy_eV": {"r2SCAN": 4.4}, "raises_the_upper_ends_levels_against_the_lowers_by_eV": {"r2SCAN": 0.17}}, {"relaxed_in": "r2SCAN", "place": "the first atomic layer of TiSi", "sort": "in place of Ti", "height_over_the_boundary_A": 0.7, "neighbours": "9 Si at 2.73 to 2.99 Å and 6 Ti at 3.35 to 3.85 Å", "replaces_atom": 85, "counts_as_the_interface": true, "energy_eV": {"r2SCAN": 0.0, "HSE06": 0.0}, "electron_barrier_shift_eV": {"r2SCAN": 0.07, "HSE06": 0.1}}, {"relaxed_in": "r2SCAN", "place": "the second atomic layer of TiSi", "sort": "in place of Ti", "height_over_the_boundary_A": 1.7, "neighbours": "7 Si at 2.75 to 2.94 Å and 8 Ti at 3.40 to 3.85 Å", "replaces_atom": 88, "counts_as_the_interface": true, "energy_eV": {"r2SCAN": 0.31}, "electron_barrier_shift_eV": {"r2SCAN": 0.1}}, {"relaxed_in": "r2SCAN", "place": "the third atomic layer of TiSi", "sort": "in place of Ti", "height_over_the_boundary_A": 3.3, "neighbours": "7 Si at 2.69 to 2.89 Å and 10 Ti at 3.28 to 3.85 Å", "replaces_atom": 86, "counts_as_the_interface": true, "energy_eV": {"r2SCAN": 0.84}, "electron_barrier_shift_eV": {"r2SCAN": 0.0}}, {"relaxed_in": "r2SCAN", "place": "the interior of TiSi", "sort": "in place of Ti", "height_over_the_boundary_A": 8.1, "neighbours": "7 Si at 2.71 to 2.86 Å and 10 Ti at 3.29 to 3.85 Å", "replaces_atom": 105, "counts_as_the_interface": false, "energy_eV": {"r2SCAN": 0.72, "HSE06": 0.75}}], "change_in_an_electrons_potential_energy": {"about": "In r²SCAN, with the dopant on that lowest site: the median over the other atoms in slices of 4 Å, against the deep atoms of Si.", "height_over_the_boundary_A": [-30, -27, -22, -18, -14, -10, -5, -1, 2, 6, 10, 14, 17], "eV": [0.0, 0.0, 0.0, 0.0, 0.0, 0.0, 0.0, 0.04, -0.03, -0.04, -0.07, -0.08, -0.08]}, "structures": {"about": "Cartesian positions in Å, both relaxed in r²SCAN. The doped one has the lowest site at the interface, and began from PET-MAD's relaxed structure. Atoms count from 1.", "cell": [[7.6993, 0.0, 0.0], [-3.8496, 6.6678, 0.0], [0.0, 0.0, 61.125]], "boundary_z": 38.04, "held_atoms": [1, 2, 8, 9, 15, 16, 22, 23, 29, 30, 31, 32, 119, 120, 121, 122, 137, 138, 139, 140], "clean": ["Si -1.911 3.332 7.995", "Si 0.014 4.444 8.755", "Si 0.013 4.444 11.110", "Si 1.937 5.555 11.896", "Si 1.936 5.555 14.253", "Si -3.839 6.666 15.039", "Si -3.840 6.666 17.397", "Si -3.835 6.666 7.995", "Si 1.939 1.110 8.755", "Si 1.938 1.110 11.110", "Si 3.862 2.221 11.897", "Si 3.861 2.221 14.253", "Si -1.914 3.333 15.040", "Si -1.915 3.333 17.397", "Si 1.939 3.333 7.995", "Si 3.864 4.444 8.755", "Si 3.862 4.443 11.110", "Si -1.913 5.555 11.896", "Si -1.914 5.555 14.253", "Si 0.011 6.666 15.040", "Si 0.010 6.666 17.397", "Si 0.014 6.666 7.995", "Si 5.788 1.110 8.754", "Si 5.787 1.110 11.109", "Si 0.012 2.221 11.896", "Si 0.011 2.221 14.253", "Si 1.935 3.333 15.039", "Si 1.934 3.333 17.397", "H -1.911 3.333 6.500", "H -3.835 6.666 6.500", "H 1.939 3.333 6.500", "H 0.014 6.666 6.500", "Si 1.934 1.110 18.183", "Si 1.933 1.110 20.540", "Si 3.857 2.221 21.327", "Si 3.856 2.220 23.685", "Si -1.919 3.334 24.468", "Si -1.919 3.334 26.824", "Si 0.005 4.440 27.617", "Si 0.004 4.436 29.976", "Si 1.928 5.563 30.738", "Si 0.009 4.444 18.184", "Si 0.008 4.444 20.542", "Si 1.932 5.556 21.327", "Si 1.931 5.556 23.684", "Si -3.844 6.666 24.474", "Si -3.844 6.665 26.832", "Si 1.929 1.114 27.612", "Si 1.929 1.118 29.968", "Si 3.854 2.213 30.777", "Si 5.783 1.110 18.183", "Si 5.782 1.110 20.540", "Si 0.007 2.221 21.327", "Si 0.006 2.220 23.685", "Si 1.931 3.334 24.468", "Si 1.930 3.334 26.824", "Si 3.854 4.440 27.617", "Si 3.854 4.436 29.976", "Si -1.921 5.563 30.738", "Si 3.859 4.444 18.184", "Si 3.858 4.444 20.541", "Si -1.917 5.556 21.327", "Si -1.918 5.556 23.684", "Si 0.006 6.666 24.474", "Si 0.005 6.665 26.832", "Si 5.779 1.114 27.612", "Si 5.779 1.118 29.968", "Si 0.004 2.213 30.777", "Si 1.928 5.552 33.089", "Si 3.853 6.650 33.889", "Si 3.854 6.508 36.248", "Si 1.929 1.112 36.905", "Si 3.853 2.230 33.144", "Si -1.921 3.356 33.908", "Si -1.919 3.413 36.254", "Si 0.005 4.318 37.330", "Si -1.921 5.552 33.089", "Si 0.003 6.650 33.889", "Si 0.005 6.508 36.248", "Si 5.778 1.112 36.905", "Si 0.004 2.230 33.144", "Si 1.928 3.356 33.908", "Si 1.931 3.412 36.254", "Si 3.854 4.318 37.329", "Ti 3.850 0.191 38.874", "Ti 1.938 0.978 41.368", "Ti 1.942 4.368 42.406", "Ti 3.853 3.527 39.925", "Si 0.012 5.848 41.343", "Si 1.928 2.022 39.066", "Si 1.931 5.351 39.881", "Si 3.861 2.545 42.335", "Ti 3.857 0.167 43.737", "Si 1.935 2.013 43.801", "Ti 0.000 0.191 38.874", "Ti 5.788 0.978 41.368", "Ti -1.908 4.368 42.406", "Ti 0.004 3.527 39.925", "Si 3.862 5.848 41.343", "Si 5.778 2.022 39.066", "Si -1.918 5.351 39.881", "Si 0.011 2.545 42.335", "Ti 0.007 0.167 43.737", "Si 5.784 2.013 43.801", "Ti 1.942 1.039 46.177", "Ti 1.941 4.378 47.307", "Ti 3.857 3.505 44.856", "Si 0.013 5.871 46.235", "Si 1.935 5.334 44.803", "Si 3.862 2.540 47.241", "Ti 3.855 0.166 48.613", "Ti 1.939 1.039 51.080", "Ti 1.932 4.351 52.161", "Ti 3.854 3.508 49.744", "Si 0.008 5.880 51.119", "Si 1.933 2.002 48.684", "Si 1.932 5.345 49.681", "Si 3.856 2.541 52.131", "Ti 3.848 0.161 53.492", "Ti 3.848 3.495 54.625", "Si 1.923 2.001 53.554", "Si 1.923 5.335 54.562", "Ti 5.791 1.040 46.176", "Ti -1.909 4.378 47.307", "Ti 0.008 3.505 44.856", "Si 3.863 5.871 46.235", "Si -1.915 5.334 44.803", "Si 0.012 2.540 47.241", "Ti 0.005 0.166 48.613", "Ti 5.789 1.039 51.080", "Ti -1.917 4.351 52.161", "Ti 0.005 3.508 49.744", "Si 3.858 5.880 51.119", "Si 5.782 2.002 48.684", "Si -1.917 5.345 49.681", "Si 0.007 2.541 52.131", "Ti -0.002 0.161 53.492", "Ti -0.002 3.495 54.625", "Si 5.773 2.001 53.554", "Si -1.926 5.335 54.562"], "doped": ["Si -1.911 3.332 7.818", "Si 0.014 4.444 8.578", "Si 0.014 4.448 10.933", "Si 1.939 5.560 11.719", "Si 1.939 5.563 14.076", "Si -3.836 6.674 14.863", "Si -3.836 6.677 17.221", "Si -3.835 6.666 7.818", "Si 1.939 1.110 8.578", "Si 1.939 1.114 10.933", "Si 3.863 2.226 11.720", "Si 3.863 2.229 14.077", "Si -1.912 3.341 14.863", "Si -1.912 3.344 17.221", "Si 1.939 3.333 7.818", "Si 3.864 4.444 8.578", "Si 3.864 4.448 10.933", "Si -1.911 5.560 11.720", "Si -1.911 5.562 14.077", "Si 0.013 6.674 14.863", "Si 0.013 6.677 17.220", "Si 0.014 6.666 7.818", "Si 5.788 1.110 8.577", "Si 5.789 1.114 10.932", "Si 0.014 2.226 11.720", "Si 0.014 2.229 14.077", "Si 1.938 3.341 14.863", "Si 1.938 3.344 17.220", "H -1.911 3.333 6.323", "H -3.835 6.666 6.323", "H 1.939 3.333 6.323", "H 0.014 6.666 6.323", "Si 1.938 1.122 18.006", "Si 1.938 1.125 20.364", "Si 3.862 2.236 21.152", "Si 3.861 2.238 23.510", "Si -1.913 3.352 24.291", "Si -1.912 3.355 26.647", "Si 0.011 4.461 27.445", "Si 0.010 4.459 29.807", "Si 1.939 5.586 30.560", "Si 0.013 4.456 18.007", "Si 0.013 4.459 20.364", "Si 1.937 5.571 21.151", "Si 1.936 5.575 23.509", "Si -3.838 6.686 24.296", "Si -3.839 6.689 26.654", "Si 1.934 1.137 27.439", "Si 1.934 1.143 29.796", "Si 3.860 2.245 30.593", "Si 5.787 1.122 18.006", "Si 5.787 1.125 20.364", "Si 0.012 2.236 21.149", "Si 0.012 2.239 23.506", "Si 1.935 3.352 24.292", "Si 1.934 3.355 26.648", "Si 3.860 4.463 27.432", "Si 3.860 4.462 29.788", "Si -1.919 5.587 30.560", "Si 3.863 4.455 18.008", "Si 3.862 4.458 20.366", "Si -1.912 5.571 21.151", "Si -1.913 5.575 23.509", "Si 0.011 6.684 24.301", "Si 0.011 6.687 26.661", "Si 5.786 1.137 27.439", "Si 5.787 1.143 29.796", "Si 0.010 2.237 30.616", "Si 1.944 5.580 32.910", "Si 3.860 6.671 33.741", "Si 3.858 6.536 36.115", "Si 1.898 1.168 36.741", "Si 3.860 2.270 32.957", "Si -1.917 3.387 33.741", "Si -1.919 3.446 36.089", "Si 0.008 4.326 37.144", "Si -1.922 5.580 32.910", "Si 0.011 6.686 33.673", "Si 0.010 6.557 36.010", "Si 5.817 1.170 36.741", "Si 0.010 2.253 32.988", "Si 1.937 3.387 33.740", "Si 1.935 3.445 36.088", "Si 3.856 4.332 37.217", "Y 3.859 0.200 38.724", "Ti 1.897 0.997 41.324", "Ti 1.947 4.350 42.428", "Ti 3.858 3.493 39.880", "Si 0.006 5.836 41.383", "Si 1.833 2.101 38.961", "Si 1.980 5.314 39.940", "Si 3.857 2.520 42.305", "Ti 3.857 0.158 43.748", "Si 1.932 1.997 43.781", "Ti 0.011 0.183 38.836", "Ti 5.813 0.994 41.325", "Ti -1.928 4.350 42.427", "Ti 0.011 3.576 39.869", "Si 3.858 5.829 41.352", "Si 5.889 2.098 38.965", "Si -1.963 5.313 39.937", "Si 0.008 2.555 42.309", "Ti 0.008 0.156 43.733", "Si 5.783 1.997 43.782", "Ti 1.937 1.033 46.170", "Ti 1.937 4.373 47.308", "Ti 3.857 3.493 44.847", "Si 0.009 5.861 46.237", "Si 1.936 5.325 44.808", "Si 3.858 2.534 47.235", "Ti 3.854 0.160 48.613", "Ti 1.935 1.038 51.079", "Ti 1.930 4.348 52.162", "Ti 3.852 3.503 49.743", "Si 0.005 5.877 51.119", "Si 1.931 1.995 48.680", "Si 1.930 5.342 49.680", "Si 3.854 2.540 52.131", "Ti 3.848 0.161 53.492", "Ti 3.848 3.495 54.625", "Si 1.923 2.001 53.555", "Si 1.923 5.335 54.562", "Ti 5.784 1.033 46.170", "Ti -1.914 4.372 47.308", "Ti 0.007 3.493 44.852", "Si 3.859 5.862 46.233", "Si -1.917 5.325 44.807", "Si 0.009 2.533 47.236", "Ti 0.004 0.159 48.612", "Ti 5.784 1.039 51.079", "Ti -1.921 4.349 52.161", "Ti 0.003 3.502 49.743", "Si 3.855 5.878 51.119", "Si 5.781 1.995 48.680", "Si -1.919 5.342 49.681", "Si 0.005 2.540 52.130", "Ti -0.002 0.161 53.492", "Ti -0.002 3.495 54.625", "Si 5.773 2.001 53.555", "Si -1.926 5.335 54.562"]}, "run_times": ["r²SCAN relaxation in our DFT code, 11 runs (140 to 141 atoms): 146 to 421 s each on 16 vCPUs (AMD EPYC, Intel Xeon).", "search of the dopant's sites with the learned potential PET-MAD (140 atoms): 286 s on 16 vCPUs (Intel Xeon).", "r²SCAN single point in our DFT code, 15 runs (2 to 141 atoms): 3 to 572 s each on 16 vCPUs (AMD EPYC).", "HSE06 single point in our DFT code, 6 runs (140 atoms): 182 to 382 s each on 32 vCPUs (AMD EPYC).", "r²SCAN relaxation in our DFT code, 3 runs (560 atoms): 638 to 933 s each on 60 vCPUs (Intel Xeon).", "r²SCAN single point in our DFT code, 3 runs (560 atoms): 340 to 1,282 s each on 60 vCPUs (AMD EPYC, Intel Xeon).", "r²SCAN band edges of a bulk crystal in our DFT code, 2 runs (2 atoms): 5 s each on 16 vCPUs (AMD EPYC).", "HSE06 band edges of a bulk crystal in our DFT code (2 atoms): 7 s on 16 vCPUs (AMD EPYC)."]}